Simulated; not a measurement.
{"formula": "CuZn2SeO6", "space_group": "C2/c", "property": "effective masses", "method": {"name": "r²SCAN without spin–orbit coupling or phonons, as the bare bands' conductivity masses, averaged over each edge's carriers at 300 K", "program": "The DFT code and BoltzTraP2 26.3.1", "known_error": "We have no test on magnets or on bands as narrow as its holes', whose masses depend strongly on the functional, and whose real carriers often hop as small polarons."}, "notes": ["A carrier's mass is the harmonic mean over directions.", "The distance to the next band is the least at one k-point, among the states within 0.1 eV of the edge.", "The masses are averaged over magnetic domains.", "The moments are held in their order, which a real crystal may have lost at 300 K. Another order, even of nearly the same energy, can halve or double a heavy mass.", "Values are capped at 50 mₑ. A heavier mass is only rough, and the interpolation's noise can make it far too light.", "The remaining notes are on the crystal's structure and ground state.", "r²SCAN can choose the wrong magnetic order, or give one to a crystal that really has none."], "caution": "Some of these results are doubtful; see the notes after them.", "structure": {"cell": {"a": 9.332, "b": 8.584, "c": 5.316, "beta": 93.59}, "sites": [["Cu", "4e", 0, 0.0825, 0.25], ["Zn", "8f", 0.1782, 0.3981, 0.287], ["Se", "4e", 0, 0.7436, 0.25], ["O", "8f", 0.0936, 0.2446, 0.0588], ["O", "8f", 0.1143, 0.0974, 0.6451], ["O", "8f", 0.1237, 0.3967, 0.6427]], "relaxed_in": "r²SCAN", "starting_structure": "a calculated one from the Alexandria database"}, "values": {"electron_mass_mₑ": 0.35, "electron_masses_by_direction_mₑ": {"at 8° from [10−1]": 0.29, "along b": 0.35, "at 21° from the normal to the ab plane": 0.43}, "electron_density_of_states_mass_mₑ": 0.34, "effective_density_of_conduction_states_at_300_K_per_cm3": 4.9e+18, "distance_to_the_next_conduction_band_of_its_spin_eV": 0.34, "hole_mass_mₑ": 40, "hole_masses_by_direction_mₑ": {"at 3° from c": 23, "at 3° from the normal to the bc plane": "over 50", "along b": "over 50"}, "hole_density_of_states_mass_mₑ": 17, "effective_density_of_valence_states_at_300_K_per_cm3": 1.8e+21, "distance_to_the_next_valence_band_of_its_spin_eV": 0.01}, "ground_state": {"method": "r²SCAN", "program": "dft", "energy_above_hull_meV_per_atom": 74, "magnetic_order": "antiferromagnetic"}, "notes_on_the_results": {"notes": ["Holes: 23.2 mₑ at 3° from c, 58 at 3° from the normal to the bc plane and 65 along b, with a harmonic mean of 39.6. Their density-of-states mass, with all bands and valleys, is 17.4 mₑ. At the edge's own wavevector, the next band of its spin lies 0.05 eV lower. Among the states within 0.1 eV of the edge, that vertical distance falls to about 0.01 eV.", "The gap of these bands, 0.84 eV, is well under HSE06's, 2.74, but HSE06 can overstate the gaps of such compounds, so either may be the nearer.", "The magnetic cell is twice as large as the crystal's primitive cell. That folds the bands, so the next band can be the same one, brought from another wavevector.", "The remaining notes are on the crystal's structure and ground state.", "Without a U, the gap in r²SCAN of a compound with moments on an open d shell can be several times too narrow."]}, "run_times": {"this_property": ["r²SCAN single point with band energies, 9 runs (40 atoms, 112 k-points, spin-polarised): from 46 s (bands at 1 k-point) to 2.8 min (bands at 160 k-points) on 16 vCPUs (AMD EPYC), summing to 18 min.", "BoltzTraP2, band interpolation and Boltzmann transport (40 atoms, 16 bands, 438 irreducible k-points): 43 s on 4 vCPUs (AMD EPYC).", "Together these used 4.8 vCPU-hours."]}}